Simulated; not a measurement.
{"subject": "Diffusion of one Ru adatom on bare tetragonal W₂N(001), of the β-Mo₂N type", "series": ["Adatoms on bare tetragonal W₂N(001), of the β-Mo₂N type, in which the adatom changes", "Ru adatoms on bare faces of compounds and semiconductors, in which the substrate changes"], "substrate": "The cell has W₆₄N₃₂ and one adatom, in 12.10 × 12.10 Å at 90°, and is 21.8 Å high. The slab was cut from the bulk crystal, with 4 atomic layers. The lowest 2 are held at the bulk's places. The best arrangements from annealing with the learned potential PET-MAD-S were at most 0.01 eV lower in DFT. Its lattice constants are r²SCAN+rVV10's. This ordered crystal is a model of the cubic phase, whose N atoms are disordered. So a structure in which the slab's atoms have moved far can count some of that gain as binding. The clean slab was relaxed in each semilocal method, also from one random shake, which found nothing lower by over 0.02 eV.", "method": {"rev-vdW-DF2": "Plane-wave PAW in the DFT code, with a cutoff of 510 eV (the middle of a smooth one), 3 × 3 k-points centred on Γ, Gaussian smearing of 0.15 eV extrapolated to zero, and a dipole correction. Sites and saddles were run without spin, unless a test of each found a lower magnetic state. Each site and saddle is converged to 0.03 eV/Å on DFT's own forces, and each saddle's DFT curvature along its path is negative or nearly zero, unless a doubt says otherwise. Forces had an SCF tolerance of 1e-6 eV an atom, which is looser than the default. Each energy had the default, and the program's search for lower electronic states. In a magnetic slab that search keeps the order of the slab's moments.", "r²SCAN+rVV10": "Converged in the same way in the same cell, with a cutoff of 510 eV. Its points began at rev-vdW-DF2's, and it had no search of its own for other sites or paths.", "RPBE": "Converged in the same way in the same cell, with a cutoff of 510 eV. Its points began at rev-vdW-DF2's, and it had no search of its own for other sites or paths.", "search": "The learned potential PET-MAD-S v1.6.0 and then PET-OMAD-S v1.0.0, corrected to this case's 25 rev-vdW-DF2 points, proposed the structures. From 9 unlike places it found 3 sites and traced 2 paths between sites. Exchange with the surface's atoms isn't covered. Every energy here is DFT's, but which sites a saddle joins, and the stability of each point in other directions, rest on that corrected potential.", "left_out": "The energies have no zero-point or thermal part, and no spin–orbit coupling. The cell is neutral, and the surface has no defects but those named."}, "known_errors": ["Against 87 measured barriers on flat faces, mostly of metals, r²SCAN+rVV10's median error is 26% (0.08 eV), more often too high than too low, which misses our mark of 20%. Between cases that share an adatom or a substrate and differ by over 0.1 eV, it has the right order in 169 of 186 pairs, with a mean error of 47% of the mean difference. The measurements have errors too, and those of different laboratories sometimes differ severalfold. Only 9 of them aren't on metals (Ge(001), Si(001), TiO2(110), graphene), and there the median error is 31% (0.09 eV), or 26% in PBEsol.", "Against 26 measured adsorption energies of metal atoms, nearly all on metals, r²SCAN+rVV10's median error is 26% (0.53 eV; always guessing the measured median gives 15%), and it binds too strongly in 21. That misses our mark of 10%.", "A harder search from other starts, begun on another potential, was made for 19 random cases of this sort (4 slower ones, on the less symmetric faces above all, had not ended, and may do worse). It changed 1 of 18 barriers by over 0.03 eV (+0.12 eV), and 3 more had a value in only one of the searches. Rearranged structures are only met by chance, and it met one over 0.1 eV below the usual search's lowest in 4 of those cases. In one its lowest site was 0.1 eV (3%) lower.", "Thicker or wider slabs of this sort weren't tried with an adatom."], "meanings": "An adsorption energy is from the clean slab and the free atom, and is negative where the atom binds. A barrier for hopping is the highest saddle on the lowest route that was found from the adatom's lowest site to a copy of it, less that site's energy. A structure counts as rearranged, and not as a site, if an atom of the slab has left its place, or if the adatom lies over 2 Å below where it would touch the slab from above (by covalent radii).", "doubts": ["Some of these results are doubtful; see the notes after them."], "energies_eV": {"barrier for hopping, in the easiest direction": {"rev-vdW-DF2": 1.071, "r²SCAN+rVV10": 1.074, "RPBE": 1.069}, "adsorption energy": {"rev-vdW-DF2": -6.153, "r²SCAN+rVV10": -5.659, "RPBE": -5.115}, "adsorption energy in the rearranged structure": {"rev-vdW-DF2": -6.764}}, "agreement_between_methods": ["The barrier for hopping spans 0.005 eV among these 3 methods, or 0% of their mean size.", "The adsorption energy spans 1.038 eV among these 3 methods, or 18% of their mean size.", "They agree on the sign of each energy that more than one of them gives."], "routes_in_rev-vdW-DF2": {"barrier for hopping, in the easiest direction": "Routes of this height span the whole plane. On the corrected potential one of them has 2 moves, of 2.5 and 2.4 Å, and advances by (3.0, -3.0) Å."}, "sites_and_saddles_in_rev-vdW-DF2": {"lowest site": {"nearest_neighbours_A": "1 W at 2.52, 2 W at 2.58, 1 W at 2.82", "height_over_the_clean_slab's_outermost_atom_A": 1.39, "most_displaced_atom_of_the_slab": "W, by 0.15 Å", "adatom's_Bader_charge_e": -0.53, "adatom's_Hirshfeld_moment_muB": 0.0, "change_in_the_work_function_eV": -0.09, "atoms_around_the_adatom_A": "Ru 0.00 0.00 0.00; W 1.34 1.34 -1.66; W -1.58 1.26 -1.60; W 1.26 -1.59 -1.60; W -1.60 -1.60 -1.69; N -0.15 2.94 -1.46; N 2.94 -0.15 -1.46; W -0.14 -0.14 -3.46; N -3.20 -0.14 -1.40; N -0.14 -3.20 -1.40"}, "saddle of the hop": {"energy_over_the_lowest_site_eV": 1.071, "nearest_neighbours_A": "1 W at 2.35, 1 N at 2.38, 1 W at 2.39", "height_over_the_clean_slab's_outermost_atom_A": 1.55, "most_displaced_atom_of_the_slab": "W, by 0.19 Å", "adatom's_Bader_charge_e": -0.32, "adatom's_Hirshfeld_moment_muB": 0.0, "change_in_the_work_function_eV": -0.08, "adatom's_rough_share_of_the_motion_along_the_path": 0.84, "atoms_around_the_adatom_A": "Ru 0.00 0.00 0.00; W 1.42 0.04 -1.88; N -0.08 1.78 -1.57; W -1.63 -0.08 -1.75; N 2.97 -1.43 -1.60; W 1.38 -2.88 -1.81; N -3.16 -1.46 -1.56; W -1.57 -2.94 -1.91; W -0.12 -1.45 -3.60; W 1.49 3.18 -1.82; W -1.60 3.13 -1.91; W -0.05 1.60 -3.75; N -1.60 0.11 -3.83"}, "other site 1": {"energy_over_the_lowest_site_eV": 0.702, "nearest_neighbours_A": "1 N at 1.96, 1 W at 2.32", "height_over_the_clean_slab's_outermost_atom_A": 1.4, "most_displaced_atom_of_the_slab": "N, by 0.43 Å", "adatom's_Bader_charge_e": -0.25, "adatom's_Hirshfeld_moment_muB": 0.0, "change_in_the_work_function_eV": -0.09, "atoms_around_the_adatom_A": "Ru 0.00 0.00 0.00; N -0.81 -0.81 -1.59; W 1.19 1.19 -1.59; W 0.91 -2.01 -1.73; W -2.01 0.91 -1.74; W -2.27 -2.27 -1.65; W -0.54 -0.55 -3.67; N 2.60 2.60 -1.38; N 0.98 0.98 -3.68"}, "rearranged structure": {"energy_over_the_lowest_site_eV": -0.611, "nearest_neighbours_A": "1 N at 1.94, 1 W at 2.41, 1 W at 2.45", "height_over_the_clean_slab's_outermost_atom_A": 1.24, "most_displaced_atom_of_the_slab": "N, by 1.77 Å, with its neighbours 1 Ru at 1.94, 1 W at 1.97, 1 W at 1.98 Å", "adatom's_Bader_charge_e": -0.26, "adatom's_Hirshfeld_moment_muB": 0.3, "cell's_moment_muB": 0.4, "change_in_the_work_function_eV": 0.12, "atoms_around_the_adatom_A": "Ru 0.00 0.00 0.00; N 1.94 -0.05 -0.16; W -1.05 1.49 -1.59; W -1.11 -1.63 -1.45; W 2.15 1.45 -1.43; W 2.12 -1.47 -1.52; W 0.58 -0.08 -3.42; N -0.96 -1.55 -3.53; W -2.47 -0.06 -3.27; N -2.52 3.01 -1.27"}}, "clean_surface": {"work_function_eV": {"rev-vdW-DF2": 4.22, "r²SCAN+rVV10": 3.87, "RPBE": 3.7}, "top_layer's_d_band_centre_from_the_Fermi_level_eV": {"rev-vdW-DF2": {"W": -0.22}}, "largest_Hirshfeld_moment_of_an_atom_muB": {"rev-vdW-DF2": 0.0, "r²SCAN+rVV10": 0.42, "RPBE": 0.0}}, "free_atom": {"moment_muB": {"rev-vdW-DF2": 4.0, "r²SCAN+rVV10": 4.0, "RPBE": 4.0}}, "notes_on_the_results": {"doubts": ["The search met a structure in which the atom has gone beneath the surface, or displaced or reacted with its atoms, and which is 0.61 eV lower in rev-vdW-DF2. So any barriers are those of a metastable adatom, and the barrier to that structure, which wasn't calculated, may be lower.", "In rev-vdW-DF2 a path between sites that is lower than the hop leads down into a rearranged structure, on the corrected potential. It wasn't counted as a hop, so the atom may well sink or react before it hops, and no rates are given.", "The clean slab is magnetic in r²SCAN+rVV10 (up to 0.42 μB on an atom), but not in rev-vdW-DF2 and RPBE. That magnetism may be an error of the functional, which its values then carry."]}, "run_times": ["r²SCAN+rVV10 relaxation of a clean slab (96 atoms): 4,241 s on 16 vCPUs (AMD EPYC).", "rev-vdW-DF2 relaxation of a clean slab, 2 runs (96 atoms): 83 to 609 s each on 16 vCPUs (AMD EPYC).", "search for sites and paths on the learned potential PET-MAD-S v1.6.0 (97 atoms): 260 s on 8 vCPUs (Intel Xeon).", "rev-vdW-DF2 single points that steer the search in the DFT code, 7 runs (97 atoms): 81 to 396 s each on 16 vCPUs (AMD EPYC).", "search for sites and paths on the learned potential PET-OMAD-S v1.0.0, corrected to the DFT points so far, 4 runs (97 atoms): 170 to 562 s each on 8 vCPUs (AMD EPYC).", "rev-vdW-DF2 points that settle a minimum, and its search for lower states, in the DFT code, 3 runs (97 atoms): 755 to 973 s each on 16 vCPUs (AMD EPYC).", "rev-vdW-DF2 points that settle a saddle, and its search for lower states, in the DFT code (97 atoms): 819 s on 16 vCPUs (AMD EPYC).", "rev-vdW-DF2 single point of a clean slab, with the search for lower states, in the DFT code (96 atoms): 494 s on 16 vCPUs (AMD EPYC).", "rev-vdW-DF2 states of a free atom in the DFT code (1 atoms): 30 s on 8 vCPUs (AMD EPYC).", "rev-vdW-DF2 single points for the adatom's vibrations in the DFT code, 2 runs (97 atoms): 406 to 423 s each on 16 vCPUs (AMD EPYC).", "r²SCAN+rVV10 single point of a clean slab, with the search for lower states, in the DFT code (96 atoms): 2,862 s on 16 vCPUs (AMD EPYC).", "r²SCAN+rVV10 states of a free atom in the DFT code (1 atoms): 43 s on 8 vCPUs (AMD EPYC).", "r²SCAN+rVV10 points that settle a minimum, and its search for lower states, in the DFT code (97 atoms): 3,151 s on 32 vCPUs (AMD EPYC).", "r²SCAN+rVV10 points that settle a saddle, and its search for lower states, in the DFT code (97 atoms): 3,580 s on 32 vCPUs (AMD EPYC).", "RPBE relaxation of a clean slab, 2 runs (96 atoms): 103 to 472 s each on 16 vCPUs (AMD EPYC).", "RPBE single point of a clean slab, with the search for lower states, in the DFT code (96 atoms): 574 s on 16 vCPUs (AMD EPYC).", "RPBE states of a free atom in the DFT code (1 atoms): 18 s on 8 vCPUs (AMD EPYC).", "RPBE points that settle a minimum, and its search for lower states, in the DFT code (97 atoms): 1,469 s on 16 vCPUs (AMD EPYC).", "RPBE points that settle a saddle, and its search for lower states, in the DFT code (97 atoms): 1,319 s on 16 vCPUs (AMD EPYC)."]}